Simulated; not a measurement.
{"formula": "YNiAl3", "space_group": "Pnma", "property": "surface energy and work function", "of": {"face": "(1 0 0)", "termination": "Al, with NiAl at 0.46 Å beneath it as cut"}, "method": {"name": "r²SCAN on a slab", "program": "dft", "known_error": "In our r²SCAN tests, work functions were 0.2 eV too low on average and up to 0.7 (37 faces of 16 crystals), and five elements' mean surface energies within 21% of measurement; compounds' are untested."}, "notes": ["The slab has no spin, so any moment that Ni would take up at the face is left out.", "The surface stress is rough: in our test on one face of a metal, it went from 0.8 to 1.9 N/m with the mesh and the thickness.", "The cut breaks 18.7 Al–Al (2.61 to 2.91 Å), 14.0 Ni–Al (2.34 to 2.48 Å), 14.0 Y–Al (3.14 to 3.63 Å) and 4.7 Y–Y (3.64 Å) bonds per nm², for the two new faces together.", "The slab is bare and stoichiometric. A learned potential (PET-OMat) chose its cut and starting positions, from which r²SCAN relaxed it. A reconstruction may have been missed, and no other thickness was tried."], "structure": {"cell": {"a": 8.12, "b": 4.03, "c": 10.603}, "sites": [["Y", "4c", 0.186, 0.25, 0.0084], ["Ni", "4c", 0.1067, 0.25, 0.3572], ["Al", "4c", 0.0543, 0.25, 0.5833], ["Al", "4c", 0.3563, 0.25, 0.7229], ["Al", "4c", 0.3847, 0.25, 0.2836]], "relaxed_in": "r²SCAN", "starting_structure": "a calculated one from the Materials Project", "slab": {"atoms": 40, "thickness_A": 16.2, "surface_cell": {"a": 4.03, "b": 10.6, "gamma": 90.0}}}, "values": {"surface_energy_J_per_m2": 1.68, "work_function_eV": 4.38, "tensile_surface_stress_averaged_over_directions_N_per_m": 1.7, "outer_atoms_move_out_from_slab_middle_A": {"Al": -0.07}}, "ground_state": {"method": "r²SCAN", "program": "dft", "energy_above_hull_meV_per_atom": 0, "magnetic_order": "none"}, "notes_on_the_results": {"notes": ["Another cut of this face gives 1.69 J/m²."]}, "run_times": {"this_property": ["The learned potential PET-OMat, first guess at the structure, which DFT may not use (20 atoms): 9 s on 4 vCPUs (AMD EPYC).", "The learned potential PET-OMat, screening and relaxations of candidate slabs, 3 runs (at most 112 atoms): from 31 s (1 face) to 2.0 min (14 faces) on 16 vCPUs (Intel Xeon), summing to 3.2 min.", "r²SCAN relaxation in a fixed cell, 4 runs (cell with vacuum): from 65 s (20 atoms, 45 k-points, 5 steps) to 5.0 min (40 atoms, 36 k-points, 5 steps) on 16 vCPUs (AMD EPYC), summing to 13 min.", "r²SCAN single point, 7 runs: from 23 s (20 atoms, 98 k-points, cell with vacuum) to 2.2 min (40 atoms, 84 k-points, cell with vacuum) on 16 vCPUs, summing to 6.6 min.", "Together these used 6.2 vCPU-hours.", "These runs were for 4 cuts of its faces together."]}}